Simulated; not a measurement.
{"formula": "B6P", "space_group": "R-3m", "property": "relaxed structure and ground state", "method": {"name": "MS2", "program": "VASP 6.6.1", "in_general": "The crystal is relaxed with density functional theory in VASP, a plane-wave PAW code, using MS2, a meta-GGA functional, with spin. DFT starts from a learned potential's guess (PET-MAD or PET-OMat) where that lies near the starting structure, and from the starting structure too where the guess goes far. A few collinear magnetic orders are tried wherever a moment survives, and the relaxation keeps the starting symmetry unless such an order lowers it. All this is at 0 K, for perfectly ordered crystals, without zero-point energy, spin–orbit coupling, a Hubbard U or long-range dispersion forces. VASP gives the energies, forces and stresses, and our own optimiser moves the atoms and the cell, with the stress corrected for the finite cutoff. In our tests, runs on one structure settled in states up to 0.17 eV per atom apart, and volumes were up to 8% too small."}, "structure": {"cell": {"a": 5.959, "c": 11.793}, "sites": [["B", "18h", 0.1045, 0.8955, 0.3824], ["B", "18h", 0.1556, 0.8444, 0.5285], ["P", "6c", 0, 0, 0.0948]], "relaxed_in": "MS2", "starting_structure": "a calculated one from the Materials Project", "before_relaxation": {"space_group": "R-3m", "cell": {"a": 5.979, "c": 11.828}, "sites": [["B", "18h", 0.1046, 0.8954, 0.3826], ["B", "18h", 0.1556, 0.8444, 0.5285], ["P", "6c", 0, 0, 0.0947]]}}, "values": {"volume_Å3_per_atom": 8.63, "density_g_per_cm3": 2.63, "formation_energy_eV_per_atom": -0.333, "band_gap_eV": 2.74, "least_direct_gap_eV": 3.07, "magnetic_order": "none"}, "notes_on_the_results": {"notes": ["Relaxed B₆P: space group R-3m, 14 atoms in the primitive cell, 8.63 Å³ per atom, 2.63 g/cm³", "Neighbours: B1 has 6 B at 1.73 to 1.87 Å. B2 has 5 B (2 at 1.74, 2 at 1.76 and 1 at 1.80 Å) and 1 P at 1.90 Å. P has 3 B at 1.90 Å and 1 P at 2.24 Å.", "Formation energy: −0.333 eV per atom, from α-rhombohedral B (space group R-3m) and black P (space group Cmce; measured enthalpies usually start from red P or else from white P, which lies higher).", "Magnetism: no moments survive from a start with parallel spins.", "Band gap (MS2): 2.74 eV, indirect, from the zone-boundary point k = (0, 0, 1.5) to the zone-boundary point k = (0.5, 0, 0.5). The least direct gap is 3.07 eV, at the zone-boundary point k = (0.5, 0, 0.5). Here k is in the reciprocal axes of the conventional cell."]}, "run_times": {"this_calculation": ["VASP, MS2 single point, 2 runs (14 atoms): 35 s (50 k-points, spin-polarised, light settings) and 36 s (175 k-points) on 4 vCPUs (Intel Xeon).", "The learned potential PET-OMat, finite-difference Hessian to precondition DFT's relaxation (14 atoms): 13 s on 4 vCPUs (AMD EPYC).", "VASP, MS2 relaxation (14 atoms, 50 k-points, 3 steps): 49 s on 4 vCPUs (Intel Xeon).", "VASP, MS2 single point with band energies (14 atoms, 80 k-points, bands at 95 k-points): 1.7 min on 4 vCPUs (Intel Xeon).", "Together these used 16 vCPU-minutes."]}}